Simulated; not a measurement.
{"formula": "TlBiZnCl6", "space_group": "P-31c", "property": "electric field gradients and quadrupole couplings", "method": {"name": "r²SCAN+rVV10", "program": "dft", "known_error": "In our tests on 74 crystals, 83 quadrupole couplings of various elements lay typically 10% from the measured ones, and within 25% four times in five, though small ones can be far off."}, "notes": ["The gradients are for atoms at rest. Vzz is the tensor's principal value of largest size. A coupling is the size of eQVzz/h, for the isotope's tabulated quadrupole moment Q (Stone, IAEA, INDC(NDS)-0833, 2021, and for Bi arXiv:2503.19488). The gradients are calculated with harder PAW data than usual, which can change the gradients at elements other than Bi by about a tenth.", "Spin–orbit coupling is left out, which can move the gradients at and beside Tl and Bi. In our tests it moved some heavy elements' by next to nothing, and Bi's in Bi₂Se₃ by over half.", "The remaining notes are on the crystal's structure and ground state.", "Without spin–orbit coupling, the gap in r²SCAN+rVV10 of a compound of Pb, Bi or Po can be far wider than the real one, as it is in PbTe and Bi₂Te₃.", "With spin–orbit coupling a gap in r²SCAN+rVV10 is usually too narrow, so it needn't be nearer the real one than the gap without."], "values": {"sites": {"Tl": {"Vzz_1e21_V_per_m2": -2.32, "asymmetry": 0.0}, "Bi": {"Vzz_1e21_V_per_m2": 3.32, "asymmetry": 0.0, "Vzz_axis": "along c", "isotope": "209Bi", "quadrupole_coupling_size_MHz": 33.9, "highest_NQR_line_MHz": 5.65}, "Zn": {"Vzz_1e21_V_per_m2": -0.38, "asymmetry": 0.0, "isotope": "67Zn", "quadrupole_coupling_size_MHz": 1.12, "highest_NQR_line_MHz": 0.336}, "Cl": {"Vzz_1e21_V_per_m2": -9.0, "asymmetry": 0.47, "isotope": "35Cl", "quadrupole_coupling_size_MHz": 17.8, "highest_NQR_line_MHz": 9.22}}}, "structure": {"cell": {"a": 6.76, "c": 13.413}, "sites": [["Tl", "2b", 0, 0, 0], ["Bi", "2c", "1/3", "2/3", 0.25], ["Zn", "2d", "2/3", "1/3", 0.25], ["Cl", "12i", 0.0282, 0.3863, 0.6405]], "relaxed_in": "r²SCAN+rVV10", "starting_structure": "a calculated one from the Alexandria database"}, "ground_state": {"method": "r²SCAN+rVV10", "program": "dft", "energy_above_hull_meV_per_atom": 46, "magnetic_order": "none"}, "notes_on_the_results": {"notes": ["By Löwdin's projections, Bi's p orbital along the axis of Vzz holds 0.59 electrons, and the two across it 0.61 each on average. These counts move charge from anions to cations, so they compare only between sites with like neighbours, and to about 0.03 electron. In our tests an imbalance of under 0.2 electron followed the gradient poorly."]}, "run_times": {"this_property": ["r²SCAN+rVV10 single point with electric field gradients (18 atoms, 75 k-points, 800 eV cutoff): 90 s on 4 vCPUs (Intel Xeon).", "r²SCAN+rVV10 single point (18 atoms, 75 k-points): 67 s on 4 vCPUs (Intel Xeon).", "Together these used 10 vCPU-minutes."]}}